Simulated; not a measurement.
{"formula": "FeCo2SnN", "space_group": "P4/mmm", "property": "magnetic ground state among collinear orders", "method": {"name": "r²SCAN", "program": "dft", "known_error": "On metals of V to Ni other than oxides and halides in our tests, it told rightly whether a magnet has a net moment or is an antiferromagnet in 82 of 96, made strong magnets' net moments 14% too large on average, and gave moments to 13 of 22 that have no magnetic order. Its competing phases and elements may have used any of our builds. Put on one zero, their energies agreed within 0.13 meV per atom in nine of ten, but about one magnetic run in fifty ended in another state."}, "notes": ["The moments are spins alone, and a site's is that within a sphere whose radius is about 0.4 of its atom's shortest bond.", "The values with spin–orbit coupling rest on a further run, with no atom moved and the spins started along c. All the others leave it out.", "The polarisation is averaged over about 0.1 eV.", "Moments that are too large can reverse the polarisation's sign, as they do in iron.", "In our tests r²SCAN made most magnetic metals' net moments too large, a few by over half. A weak moment can be several times too large, and even a large one may not be real.", "r²SCAN puts the magnetic metals Cr, Fe and Co too low in energy beside many of their compounds, so this crystal's energy above the hull may be too high."], "caution": "Some of these results are doubtful; see the notes after them.", "values": {"magnetic_order": "ferrimagnetic", "kind_of_order_is_decided_in_this_method": false, "net_moment_μB_per_formula_unit": 1.06, "magnetisation_T": 0.22, "site_moments_μB": {"Fe": 2.34, "Co": -0.68}, "spin_polarisation_at_fermi_level_percent": 21, "with_spin_orbit": {"sizes_of_spin_moments_μB": {"Fe": 2.34, "Co": 0.67}, "net_spin_moment_μB_per_formula_unit": 1.07}, "without_it_on_the_same_k_points": {"sizes_of_spin_moments_μB": {"Fe": 2.34, "Co": 0.67}, "net_spin_moment_μB_per_formula_unit": 1.07}, "list_of_orders": [{"order": "parallel spins (0.8 μB on Co)", "energy_meV_per_magnetic_atom": 0}, {"order": "parallel spins on Fe with Co opposed", "energy_meV_per_magnetic_atom": 0.1}, {"order": "spins opposed in none of the Co–Co pairs at 2.70 Å, half of the Co–Fe pairs at 2.73 Å, none of the bridged Co–Co pairs at 3.82 Å and all of the Fe–Fe pairs at 3.89 Å", "energy_meV_per_magnetic_atom": 23}, {"order": "spins opposed in half of the Co–Co pairs at 2.70 Å, half of the Co–Fe pairs at 2.73 Å, all of the bridged Co–Co pairs at 3.82 Å and all of the Fe–Fe pairs at 3.89 Å (0.5 μB on Co)", "energy_meV_per_magnetic_atom": 42}]}, "structure": {"cell": {"a": 3.842, "c": 3.882}, "sites": [["Fe", "1a", 0, 0, 0], ["Co", "2e", 0, 0.5, 0.5], ["Sn", "1c", 0.5, 0.5, 0], ["N", "1b", 0, 0, 0.5]], "relaxed_in": "r²SCAN", "starting_structure": "a calculated one from the Alexandria database"}, "ground_state": {"method": "r²SCAN", "program": "dft", "energy_above_hull_meV_per_atom": 169}, "notes_on_the_results": {"notes": ["By their coarse meshes of k-points, the list's energies can be several meV off.", "The magnetic order is undecided, since the lowest states are too close to rank with confidence. One of them has a net moment of 3.7 μB per formula unit, and the values are for another. Spins are opposed in all of the Co–Fe pairs at 2.73 Å and in none of the Co–Co pairs at 3.84 Å. The pairs that N bridges at over 140° are Co–N–Co at 3.84 Å (180°), all parallel; and Fe–N–Fe at 3.88 Å (180°), all parallel.", "This is the lowest state found from 16 collinear starts. The list's distances and energies, per Fe or Co atom, are from rougher runs with fewer k-points, on the structure relaxed from parallel spins. With the two compared states relaxed and with the full k-points, the best other state whose large spins aren't parallel lies 18.7 meV per Fe or Co atom higher. The list leaves out further states, from +64 up."]}}